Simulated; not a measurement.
{"formula": "TlF", "space_group": "Pbcm", "property": "phonon spectrum", "method": {"name": "harmonic phonons by finite displacements in r²SCAN+rVV10", "program": "The DFT code for the forces and phonopy 4.13 for the interpolation, with our own scripts for the force constants and sums", "known_error": "In our tests of r²SCAN on insulators without moments, the highest optical frequency at Γ, without any longitudinal shift, was typically 1.3% from the measured one (91 crystals) and the entropy at 298 K 1.2% (62), with nine in ten within about 6 and 4%, but one soft polar mode was 30% too low."}, "notes": ["The force constants are from frozen waves at 9 distinct wavevectors, on a superlattice that is at least 14 Å across.", "The LO–TO splitting is from Born charges and ε∞ found by perturbation theory with r²SCAN.", "The optical frequencies at Γ are without the shift of the longitudinal modes.", "The sums over the modes are given whether or not the crystal survives to each temperature, and leave out anharmonicity and thermal expansion.", "An instability between the calculated wavevectors could be missed, as could a weak one to a uniform strain.", "The Debye temperature is that of a Debye spectrum with the same mean frequency, and can lie far from the usual one, which rests on the sound waves.", "A negative frequency is an imaginary one.", "Wavevectors q are in the reciprocal axes of the conventional cell.", "The vibrations are calculated without spin–orbit coupling, which can shift them with such heavy atoms.", "The remaining notes are on the crystal's structure and ground state.", "Without spin–orbit coupling, the gap in r²SCAN+rVV10 of a halide of Tl or Pb is typically about 10% too narrow.", "With spin–orbit coupling a gap in r²SCAN+rVV10 is usually too narrow, so it needn't be nearer the real one than the gap without."], "caution": "Some of these results are doubtful; see the notes after them.", "values": {"has_imaginary_modes": false, "highest_frequency_cm-1": 345, "optical_frequencies_at_gamma_cm-1": [41, 42, 42, 51, 52, 62, 67, 76, 96, 98, 124, 131, 134, 141, 164, 176, 176, 205, 214, 219, 222], "highest_longitudinal_frequency_at_gamma_cm-1": 344, "frequencies_at_zone_boundary_cm-1": {"q = (1/2, 0, 0)": [18, 23, 35, 36, 36, 49, 54, 57, 62, 63, 73, 97, 98, 130, 133, 136, 136, 158, 167, 171, 227, 233, 236, 343], "q = (1/2, 1/2, 1/2)": [26, 26, 26, 26, 45, 45, 45, 45, 92, 92, 92, 92, 163, 163, 163, 163, 186, 186, 186, 186, 255, 255, 255, 255], "q = (0, 1/2, 1/2)": [27, 27, 27, 27, 50, 50, 50, 50, 87, 87, 87, 87, 160, 160, 160, 160, 184, 184, 184, 184, 243, 243, 243, 243], "q = (0, 1/2, 0)": [30, 30, 35, 35, 49, 49, 54, 54, 55, 55, 90, 90, 105, 105, 162, 162, 179, 179, 187, 187, 214, 214, 247, 247], "q = (1/2, 0, 1/2)": [35, 35, 41, 41, 42, 42, 58, 58, 72, 72, 89, 89, 126, 126, 153, 153, 180, 180, 188, 188, 231, 231, 259, 259], "q = (0, 0, 1/2)": [35, 35, 37, 37, 52, 52, 60, 60, 67, 67, 85, 85, 126, 126, 156, 156, 180, 180, 187, 187, 220, 220, 226, 226], "q = (1/2, 1/2, 0)": [36, 36, 42, 42, 44, 44, 51, 51, 57, 57, 91, 91, 108, 108, 155, 155, 180, 180, 193, 193, 233, 233, 261, 261]}, "dispersion_cm-1": {"(ζ, 0, 0)": {"ζ = 0": [0, 0, 0, 41, 42, 42, 51, 52, 62, 67, 76, 96, 98, 124, 131, 134, 141, 164, 176, 176, 205, 214, 219, 344], "ζ = 1/8*": [5, 7, 13, 40, 40, 44, 51, 53, 62, 67, 76, 91, 98, 124, 130, 134, 144, 164, 174, 175, 209, 218, 218, 344], "ζ = 1/4*": [10, 14, 24, 37, 38, 47, 53, 54, 62, 66, 75, 87, 97, 127, 129, 135, 145, 163, 171, 173, 218, 220, 227, 345], "ζ = 3/8*": [16, 20, 32, 35, 37, 48, 54, 55, 62, 64, 73, 92, 97, 129, 131, 136, 141, 160, 168, 171, 224, 228, 234, 344], "ζ = 1/2": [18, 23, 35, 36, 36, 49, 54, 57, 62, 63, 73, 97, 98, 130, 133, 136, 136, 158, 167, 171, 227, 233, 236, 343]}, "(0, ζ, 0)": {"ζ = 0": [0, 0, 0, 41, 42, 47, 51, 52, 62, 67, 76, 96, 98, 124, 134, 141, 164, 176, 176, 196, 214, 219, 222, 263], "ζ = 1/8*": [-4, 8, 11, 42, 43, 44, 50, 55, 62, 66, 76, 96, 98, 116, 141, 148, 161, 175, 177, 196, 212, 219, 229, 262], "ζ = 1/4*": [7, 17, 25, 41, 44, 46, 48, 57, 62, 63, 79, 97, 100, 106, 156, 158, 161, 171, 178, 196, 213, 218, 240, 256], "ζ = 3/8*": [19, 27, 36, 40, 42, 48, 51, 57, 58, 59, 85, 94, 103, 105, 160, 165, 170, 174, 180, 193, 213, 217, 246, 249], "ζ = 1/2": [30, 30, 35, 35, 49, 49, 54, 54, 55, 55, 90, 90, 105, 105, 162, 162, 179, 179, 187, 187, 214, 214, 247, 247]}, "(0, 0, ζ)": {"ζ = 0": [0, 0, 0, 41, 42, 42, 51, 52, 62, 67, 76, 98, 124, 131, 134, 141, 164, 176, 176, 205, 214, 219, 222, 244], "ζ = 1/8*": [6, 11, 18, 41, 42, 45, 50, 51, 63, 70, 75, 97, 126, 127, 133, 143, 171, 175, 177, 210, 213, 218, 225, 241], "ζ = 1/4*": [15, 21, 33, 41, 42, 49, 51, 52, 66, 73, 75, 94, 122, 132, 134, 150, 173, 178, 184, 211, 213, 218, 229, 235], "ζ = 3/8*": [26, 30, 40, 41, 47, 49, 55, 58, 67, 70, 80, 90, 122, 130, 144, 163, 168, 180, 190, 202, 212, 224, 228, 229], "ζ = 1/2": [35, 35, 37, 37, 52, 52, 60, 60, 67, 67, 85, 85, 126, 126, 156, 156, 180, 180, 187, 187, 220, 220, 226, 226]}}, "density_of_states": {"bin_width_cm-1": 20, "percent_of_modes": [2, 14, 18, 7, 9, 2, 5, 8, 11, 6, 3, 8, 3, 2, 1, 0, 0, 0]}, "mean_frequency_cm-1": 120, "mean_frequency_by_element_cm-1": {"Tl": 59, "F": 182}, "debye_temperature_of_the_mean_frequency_K": 231, "widest_gap_cm-1": 0, "zero_point_energy_meV_per_atom": 22.4, "vibrational_free_energy_meV_per_atom": {"50 K": 20, "100 K": 12, "200 K": -18, "298 K": -60, "600 K": -231, "1000 K": -518}, "vibrational_entropy_J_per_K_mol_atoms": {"50 K": 10.3, "100 K": 21.1, "200 K": 35.8, "298 K": 45.3, "600 K": 62.3, "1000 K": 75.0}, "isochoric_heat_capacity_J_per_K_mol_atoms": {"50 K": 12.2, "100 K": 18.9, "200 K": 23.0, "298 K": 24.0, "600 K": 24.7, "1000 K": 24.9}, "isochoric_specific_heat_at_298_K_J_per_g_K": 0.215, "mean_on_site_force_constant_N_per_m": {"Tl": 57, "F": 40}, "rms_displacement_along_one_axis_at_298_K_Å": null, "rms_displacement_along_one_axis_at_0_K_Å": null, "rms_displacement_by_axis_at_298_K_Å": null}, "measured": ["Measured: heat capacity 27.39 J/(K·mol of atoms) (298 K).", "Measured: heat capacity 54.77 J/(mol K), or 27.39 J/(K·mol of atoms) (298 K).", "Measured: heat capacity 53.4 J/(mol K).", "Measured: standard entropy 96 J/(mol K), or 48 J/(K·mol of atoms) (orthorhombic, 298 K).", "Measured: standard entropy 95.7 J/(mol K) (rhomb, 298 K)."], "structure": {"cell": {"a": 6.051, "b": 5.384, "c": 5.022}, "sites": [["Tl", "4d", 0.2384, 0.0132, 0.25], ["F", "4d", 0.3637, 0.5689, 0.25]], "relaxed_in": "r²SCAN+rVV10", "starting_structure": "a measured one from the Crystallography Open Database"}, "ground_state": {"method": "r²SCAN+rVV10", "program": "dft", "energy_above_hull_meV_per_atom": 0, "magnetic_order": "none"}, "notes_on_the_results": {"notes": ["No mode is imaginary at the wavevectors that were calculated. Between them the interpolation dips to 6i cm⁻¹ in a few modes, which is probably its own error. Calculated directly at q = (0, 1/8, 1/8), where it gave 6i, the lowest mode is 9 cm⁻¹.", "The zone's boundary is listed only where a wave doubles the cell. The softest mode there has 91% of its kinetic energy on Tl, and moves the atoms mostly along b.", "The spectrum has no gap wider than 6 cm⁻¹.", "The displacements are unsettled and may be far off, and the sums at 50 to 200 K are less sure than the rest, since they rest on the longest waves, which the interpolation makes too soft.", "The dispersion's lines are in the reciprocal axes of the conventional cell, and run from Γ up to the wave that doubles the primitive cell. A point with * is interpolated, which is least sure for the lowest branches, and can make a real mode imaginary. At ζ = 0 the longitudinal modes have their shift for that direction. Here the interpolation may well make the lowest modes too soft.", "The remaining notes are on the crystal's structure and ground state.", "Its volume ends 6% smaller than in the measured structure from which it began. The calculation leaves out thermal and zero-point expansion."]}, "run_times": {"this_property": ["r²SCAN+rVV10 single point, 10 runs (8 atoms): from 9 s to 18 s (both of those: 128 k-points) on 4 vCPUs (AMD EPYC), summing to 2.4 min.", "r²SCAN+rVV10 single point, 42 runs: from 9 s (16 atoms, 64 k-points) to 42 s (64 atoms, 18 k-points) on 16 vCPUs (AMD EPYC), summing to 12 min.", "r²SCAN DFPT permittivity and Born charges with their ground state (8 atoms, 54 k-points, further k-points of its own for the field's response): 27 s on 4 vCPUs (AMD EPYC).", "phonopy, phonon spectrum and thermal properties from given force constants (8 atoms): 2 s on 4 vCPUs (Intel Xeon).", "phonopy, phonon density of states from given force constants (8 atoms): 1 s on 4 vCPUs (Intel Xeon).", "phonopy, phonon dispersion from given force constants (8 atoms): 2 s on 4 vCPUs (Intel Xeon).", "Together these used 3.5 vCPU-hours."]}}